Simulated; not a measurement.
{"formula": "ErAl", "space_group": "Pbcm", "property": "orbital make-up of the electronic states", "method": {"name": "r²SCAN, with Löwdin's projections of the states", "program": "our DFT code", "known_error": "In our tests on 61 crystals, our DFT code and VASP agreed within 0.05 eV on a centre and 1 point on a share nine times in ten, but another choice of orbitals often changes a share by 10 to 60% of itself, and typically moves a centre by 0.1 eV, or by 0.3 for an early metal's d and 0.7 for a metal's p."}, "notes": ["Our DFT code projects the states on free atoms' orbitals, made orthogonal by Löwdin's method, and our own script averages over energy, so counts and shares are approximate.", "A shell's centre is the mean energy of the middle 80% of its filled states, over all its element's atoms, and its marks are the means around their 10% and 90% points. Its count includes its share of the bonds, so a formally empty shell has one too.", "Energies are from the Fermi level, and states are counted down to −17 eV. A shell may have gaps between its marks, so its centre is a mean and needn't be a level. Weight in a distant band can pull a mark far out, and the centre too.", "Densities of states are of both spins, and are converged to about 5%, except beside narrow peaks and in dips. Those at the Fermi level are averaged over about 0.1 eV, so beside a steep edge they take in its tail.", "The rest of the states lies in shells that aren't named, such as most elements' outer s, or in no orbital, as between the atoms. Most metals' empty p shells aren't projected on, so their neighbours' counts and shares take in part of that weight.", "The d shell of Er is wide enough to take in part of the neighbours' states, so its weight in the filled states and at the Fermi level can be too high.", "The remaining notes are on the crystal's structure and ground state.", "Er is calculated as trivalent, with its 4f electrons held in the core, so their moment and levels are left out. Its PAW file is pslibrary's, regenerated with an added f projector that was set by agreement with VASP."], "caution": "The crystal's structure or ground state is in some doubt; see the notes after the results.", "structure": {"cell": {"a": 5.774, "b": 11.281, "c": 5.553}, "sites": [["Er", "4d", 0.0997, 0.1675, 0.25], ["Er", "4d", 0.338, 0.484, 0.25], ["Al", "4c", 0.5672, 0.25, 0], ["Al", "4d", 0.1609, 0.9018, 0.25]], "relaxed_in": "r²SCAN", "starting_structure": "a calculated one from the Materials Project"}, "values": {"filled_shells": {"Er 5d": {"electrons_per_atom": 2.1, "centre_eV": -1.73, "lower_mark_eV": -4.8, "upper_mark_eV": -0.3}, "Al 3p": {"electrons_per_atom": 2.3, "centre_eV": -2.43, "lower_mark_eV": -5.8, "upper_mark_eV": -0.6}}, "states_at_the_fermi_level_per_eV_per_atom": 0.6, "mean_states_per_eV_per_atom_in_ranges_from_the_fermi_level": {"−1.5 to 0 eV": 0.68, "−0.3 to 0 eV": 0.65, "0 to 0.3 eV": 0.59, "0 to 1.5 eV": 0.69}, "shares_at_the_fermi_level_percent": {"Er 5d": 70, "Al 3p": 20, "the rest": 10}, "states_at_the_fermi_level_per_eV_per_atom_of_its_element": {"Er 5d": 0.84, "Al 3p": 0.24}}, "ground_state": {"method": "r²SCAN", "program": "our DFT code", "energy_above_hull_meV_per_atom": 0, "magnetic_order_without_4f_moments": "none"}, "notes_on_the_results": {"notes": ["Within 1.5 eV of the Fermi level the density of states, per eV and atom and averaged over about 0.1 eV, is highest (0.97) at +0.70 eV. Within 1.5 eV of the Fermi level it is lowest (0.49) at +0.30 eV.", "The remaining notes are on the crystal's structure and ground state.", "Learned potentials relaxed some other structures of this formula and put them higher, and DFT didn't calculate them, so one may still be lower."]}, "run_times": {"this_property": ["Our DFT code, r²SCAN single point with density of states (16 atoms, 168 k-points, 864-point k-mesh for the density of states): 44 s on 16 vCPUs (AMD EPYC)."]}}